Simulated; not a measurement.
{"formula": "KLiPuCl6", "space_group": "P-31c", "property": "electric field gradients and quadrupole couplings", "method": {"name": "r²SCAN+U (U = 1 eV on Pu)", "program": "dft", "known_error": "In our tests on 74 crystals, none a known magnet or with a U, 83 quadrupole couplings lay typically 10% from the measured ones, but small ones can be far off, and in four salts with nearly degenerate d orbitals Fe's Mössbauer splittings were mostly 1.6 to 3 times too large."}, "notes": ["The gradients are for atoms at rest. Vzz is the tensor's principal value of largest size. A coupling is the size of eQVzz/h, for the isotope's tabulated quadrupole moment Q (Stone, IAEA, INDC(NDS)-0833, 2021).", "Spin–orbit coupling is left out, which can move the gradients at and beside Pu. In our tests it moved some heavy elements' by next to nothing, and Bi's in Bi₂Se₃ by over half.", "The remaining notes are on the crystal's structure and ground state.", "r²SCAN+U can choose the wrong magnetic order, or give one to a crystal that really has none."], "caution": "The crystal's structure or ground state is in some doubt; see the notes after the results.", "structure": {"cell": {"a": 6.741, "c": 13.667}, "sites": [["K", "2b", 0, 0, 0], ["Li", "2c", "1/3", "2/3", 0.25], ["Pu", "2d", "2/3", "1/3", 0.25], ["Cl", "12i", -0.0024, 0.3637, 0.6429]], "relaxed_in": "r²SCAN+U (U = 1 eV on Pu)", "starting_structure": "a calculated one from the Alexandria database"}, "values": {"sites": {"K": {"Vzz_1e21_V_per_m2": -0.59, "asymmetry": 0.19, "isotope": "39K", "quadrupole_coupling_size_MHz": 0.854, "highest_NQR_line_MHz": 0.43}, "Li": {"Vzz_1e21_V_per_m2": -0.015, "asymmetry": 0.7, "isotope": "7Li", "quadrupole_coupling_size_MHz": 0.015, "highest_NQR_line_MHz": 0.008}, "Pu": {"Vzz_1e21_V_per_m2": null}, "Cl": {"Vzz_1e21_V_per_m2": 5.68, "asymmetry": 0.52, "Vzz_axis": "towards a neighbouring Pu", "isotope": "35Cl", "quadrupole_coupling_size_MHz": 11.2, "highest_NQR_line_MHz": 5.86}}}, "ground_state": {"method": "r²SCAN+U", "program": "dft", "energy_above_hull_meV_per_atom": 0, "magnetic_order": "ferromagnetic", "kind_of_order_is_decided_in_this_method": false}, "notes_on_the_results": {"notes": ["In 10²¹ V/m², Vzz comes out as −23.1 (asymmetry 0.16) at Pu. That isn't given as a value, since the f shell may be partly filled, and this calculation can't be relied on for which of its orbitals are filled.", "By Löwdin's projections, Cl's p orbital along the axis of Vzz holds 1.75 electrons, and the two across it 1.86 each on average. These counts move charge from anions to cations, so they compare only between sites with like neighbours, and to about 0.03 electron. In our tests an imbalance of under 0.2 electron followed the gradient poorly.", "The gradients are those of the magnetic state, whose order, uneven filling of the orbitals or slight distortion can give a site a gradient or an asymmetry that the structure's symmetry forbids. Where it makes a site's atoms differ, the largest is given. Vzz runs from +4.64 to +5.68 at Cl. An NQR line leaves out the hyperfine field of that order, which would split it.", "The remaining notes are on the crystal's structure and ground state.", "The ground state's moments on plutonium are the spins alone, without the orbital moments that spin–orbit coupling brings. The real moments on plutonium, and their order, may be quite different, or they may vanish.", "The magnetic order is undecided, since the lowest states are too close to rank with confidence.", "An order of the f orbitals strains the crystal by up to 0.7% and shifts atoms by up to 0.07 Å, which is averaged out in the structure that is given.", "The electrons with a U may settle in several states, and this is the lowest that a search found in this cell."]}, "run_times": {"this_property": ["r²SCAN+U single point with electric field gradients (18 atoms, 80 k-points, spin-polarised): 38 s on 16 vCPUs (AMD EPYC).", "r²SCAN+U single point (18 atoms, 80 k-points, spin-polarised): 1.9 min on 16 vCPUs (Intel Xeon).", "Together these used 41 vCPU-minutes."]}}